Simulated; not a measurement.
{"formula": "CaInMoF6", "space_group": "P-31c", "property": "lattice thermal conductivity", "of": {"temperature_K": 300}, "method": {"name": "the phonons' Boltzmann equation by relaxation times, with three-phonon and isotope scattering but none by spins, and wave-like tunnelling between branches, on forces from r²SCAN+U", "program": "The DFT code and phono3py 4.13, with our own scripts for the force constants", "known_error": "In our tests near 300 K, some in PBEsol, crystals that were too anharmonic for this method or had imaginary modes came out at 0.3 to 4 times the measured value."}, "notes": ["The crystal is taken as perfectly ordered, and any mixing of its elements on one kind of site, as in a solid solution, would usually lower the conductivity, and greatly if their masses differ widely.", "The forces are those of the ferromagnetic state that was calculated, at 0 K. Heat that the spins carry is left out, and so is their scattering of phonons. That scattering would lower the lattice's part, above all where the spins are disordered. In our test at 300 K, MnF₂, MnO and MnTe, and NiO and Fe₂O₃ with a U, came out at 0.7 to 1.4 times their measured conductivities, but Cr₂O₃ at 3.4 times.", "The remaining notes are on the crystal's structure and ground state.", "The gap in r²SCAN+U may be too narrow, but a U on Mo or W can also open a gap in a crystal that is really a metal.", "r²SCAN+U can choose the wrong magnetic order, or give one to a crystal that really has none."], "caution": "Some of these results are doubtful; see the notes after them.", "structure": {"cell": {"a": 5.905, "c": 11.023}, "sites": [["Ca", "2c", "1/3", "2/3", 0.25], ["In", "2b", 0, 0, 0], ["Mo", "2d", "2/3", "1/3", 0.25], ["F", "12i", 0.0244, 0.3808, 0.6505]], "relaxed_in": "r²SCAN+U (U = 2.7 eV on Mo)", "starting_structure": "a calculated one from the Alexandria database"}, "values": {"conductivity_W_per_m_K": null}, "ground_state": {"method": "r²SCAN+U", "program": "dft", "energy_above_hull_meV_per_atom": 93, "magnetic_order": "ferromagnetic", "kind_of_order_is_decided_in_this_method": false}, "notes_on_the_results": {"notes": ["The conductivity isn't settled, since the fitted force constants give imaginary phonons, among them one of 11i cm⁻¹ at M (in the Brillouin zone of P-31c), with 43% of its kinetic energy on In, 33% on F and 22% on Ca, so the crystal may be unstable at 0 K in this method, though the error from the fit or the k-points can be as large in a soft mode.", "With the imaginary modes simply left out, phono3py gives 0.76 W/(m K) at 300 K, as a mean over directions, with principal values from 0.50 to 0.89. That is by relaxation times and tunnelling, and without four-phonon scattering. It may be far off, and counts as no value. In our test in DFT, five real crystals with modes of up to 110i cm⁻¹ came out at 0.3 to 1.9 times their measured conductivities.", "Its harmonic spectrum, by frozen waves, leaves it unsettled whether any mode is imaginary. The lowest came out at 11i cm⁻¹ at M.", "The remaining notes are on the crystal's structure and ground state.", "The lowest calculated mixture of competing phases rests on the fitted energy of Mo, with which that metal's compounds are usually off by 0.1 eV for each of its atoms, and seldom by over 0.3. Alloys and other metal-rich compounds of Mo are left out in r²SCAN+U, and one of them might lower the mixture.", "The magnetic order is undecided, since the lowest states are too close to rank with confidence.", "The gap depends on the order: in r²SCAN+U and on the same k-points, another state, with opposed spins and no net moment, has a gap that is 0.25 eV wider."]}, "run_times": {"this_property": ["Drawing of randomly displaced supercells: 2 s on 4 vCPUs (AMD EPYC).", "r²SCAN+U single point, 80 runs (spin-polarised): from 12 s (54 atoms, 3 k-points) to 62 s (90 atoms, 6 k-points) on 16 vCPUs (AMD EPYC), summing to 36 min.", "r²SCAN+U single point, 2 runs (72 atoms, 1 k-point, spin-polarised): 27 s each on 4 vCPUs (AMD EPYC).", "PBEsol+U single point (18 atoms, 32 k-points, spin-polarised): 14 s on 4 vCPUs (AMD EPYC).", "PBEsol+U relaxation (18 atoms, 32 k-points, spin-polarised, 7 steps): 27 s on 4 vCPUs (AMD EPYC).", "PBEsol+U relaxation (18 atoms, 150 k-points, spin-polarised, 2 steps): 14 s on 16 vCPUs (AMD EPYC).", "PBEsol+U single point with band energies, 3 runs (18 atoms, 150 k-points, spin-polarised): from 11 s (bands at 12 k-points) to 18 s (bands at 42 k-points) on 16 vCPUs (AMD EPYC), summing to 46 s.", "PBEsol+U DFPT permittivity and Born charges with their ground state (18 atoms, 32 k-points, further k-points of its own for the field's response, spin-polarised): 31 s on 16 vCPUs (AMD EPYC).", "phono3py, harmonic phonons, after a fit of force constants to given forces (18 atoms, 405 q-points): 53 s on 16 vCPUs (Intel Xeon).", "phono3py, phonon Boltzmann transport by relaxation times with three-phonon scattering, after a fit of force constants to given forces (18 atoms, 405 q-points): 2.1 min on 16 vCPUs (AMD EPYC).", "Together these used 11 vCPU-hours."]}}